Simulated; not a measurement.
{"formula": "Ba7PS5", "space_group": "Cmcm", "property": "magnetic ground state among collinear orders", "method": {"name": "r²SCAN+rVV10", "program": "dft", "known_error": "On metals with no moment on V to Ni or in an f shell in our tests, it told rightly whether a magnet has a net moment or is an antiferromagnet in 4 of 7, gave moments to 7 of 18 that have no magnetic order, and made weak magnets' moments several times too large. Its competing phases and elements may have used any of our builds. Put on one zero, their energies agreed within 0.13 meV per atom in nine of ten, but about one magnetic run in fifty ended in another state."}, "notes": ["The moments are spins alone, and a site's is that within a sphere whose radius is about 0.4 of its atom's shortest bond.", "A label such as Ba1 counts that element's sites, in the structure's order.", "The polarisation is averaged over about 0.1 eV.", "r²SCAN+rVV10 can give a metal moments that are too large, or that the real one lacks, and can choose the wrong order."], "caution": "Some of these results are doubtful; see the notes after them.", "values": {"magnetic_order": "ferromagnetic", "kind_of_order_is_decided_in_this_method": false, "net_moment_μB_per_formula_unit": 0.93, "magnetisation_T": 0.024, "site_moments_μB": {"Ba1": 0.06, "Ba3": 0.04}, "list_of_orders": [{"order": "parallel spins", "energy_meV_per_magnetic_atom": 0}, {"order": "no moments", "energy_meV_per_magnetic_atom": 50}]}, "structure": {"cell": {"a": 4.517, "b": 14.826, "c": 26.542}, "sites": [["Ba", "4c", 0, 0.4521, 0.25], ["Ba", "8f", 0, 0.0882, 0.6088], ["Ba", "8f", 0, 0.1861, 0.1799], ["Ba", "8f", 0, 0.3632, 0.5359], ["P", "4c", 0, 0.7945, 0.25], ["S", "4a", 0, 0, 0], ["S", "8f", 0, 0.2742, 0.0736], ["S", "8f", 0, 0.4546, 0.6433]], "relaxed_in": "r²SCAN+rVV10", "starting_structure": "a calculated one from the Alexandria database"}, "ground_state": {"method": "r²SCAN+rVV10", "program": "dft", "energy_above_hull_meV_per_atom": 39}, "notes_on_the_results": {"notes": ["By their coarse meshes of k-points, the list's energies can be several meV off.", "The magnetic order is undecided, since a rougher run with opposed spins, which are slight within the atomic spheres, ended near or below parallel spins and wasn't followed up. The values are for the lowest of the other states.", "No state is clearly lower than this one, of those found from eight collinear starts. The list's distances and energies, per magnetic atom, are from rougher runs with fewer k-points, on the structure relaxed from parallel spins. With the two compared states relaxed and with the full k-points, the best other state lies 24 meV per magnetic atom higher. Most of the moment lies outside the spheres of the atoms that count as magnetic, so these energies aren't couplings between those atoms' spins. One rougher run, whose opposed spins are slight within the atomic spheres, ended 0.2 meV per magnetic atom below parallel spins, and isn't counted among the other states. So parallel spins may lead by less or not at all. The atoms that count as magnetic here are 3/7 of the Ba.", "The ground state's Fermi level lies about 0.3 eV above a gap of about 1.0 eV, with 2 electrons between them for every 26 atoms. It isn't a half-metal: the minority spin has a gap of 1.17 eV, but the Fermi level lies 0.15 eV above it."]}}